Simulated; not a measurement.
{"subject": "Segregation of Ti in place of Ir to the Σ3 (112)[1-10] symmetric tilt boundary of IrAl (CsCl type)", "series": ["Guests in place of Ir at the Σ3 (112)[1-10] symmetric tilt boundary of IrAl (CsCl type), in which the guest changes", "Ti in place of Ir at the grain boundaries of IrAl (CsCl type), in which the boundary changes"], "method": "Plane-wave PAW r²SCAN, at a cutoff of 570 eV, with no spin–orbit coupling, zero-point energy or entropy. The periodic cell has 160 sites and one guest for every 0.88 nm² of the boundary, 9.9 Å from its images. Its size is fixed, and its second boundary, whose atoms are held, is 12.4 Å away. The learned potential PET-MAD proposed forms at the boundary from 30 starts. r²SCAN relaxed 3 of those forms, mostly the likeliest to be lowest. The perfect crystal, in a cell of 128 sites, was searched likewise. Throughout, the perfect crystal included, the guest replaces one Ir atom. It may prefer another sort of site, which isn't compared here. A guest beside a vacancy wasn't tried, and a large one may lie lower there. Relaxations ran to 0.015 eV/Å, looser than the program's default, on 4 k-points with a Gaussian smearing of 0.25 eV. Each energy is a single point on 27 k-points, at a smearing of 0.15 eV, with a search for lower electronic states, extrapolated to no smearing. In those the program solves a few k-points and interpolates to the rest, which isn't its default, and the search's trials take a coarser mesh. The other cells' meshes are about as dense. The other methods are such single points on r²SCAN's lowest structures, scaled to their own volume of IrAl: PBEsol (330 eV, lengths × 0.9984) and RPBE (330 eV, lengths × 1.0128). Neighbours are an element's atoms up to 1.25 times as far as its nearest. A segregation energy is a form's energy less that of the guest's lowest form in the perfect crystal, so a negative one means that the boundary binds it. Whether the guest would dissolve or precipitate isn't tested.", "known_errors": "In our tests on 6 cases in conducting compounds, twice the area moved the lowest segregation energy by 0.03 eV on average (3% of the mean size, and at most 0.05 eV), and the change in the work of separation by 0.02 eV on average (2% of the mean size, and at most 0.03 eV). Harder searches on other potentials found a form over 0.05 eV lower, in the bulk or at the boundary, in 1 of 20 random cases, and on the faces in 1 of 20. The wider cells were of NiAl, RuAl and TiN, the searches were in those, ZrN and TaN, and neither had a silicide or an antisite. Perfect IrAl is barely stable against vacancies, and in r²SCAN slightly unstable. ", "lab_check": "Too few measurements could be compared to pass or fail our segregation energies in conducting compounds. Against the only one, a loosely measured free energy in NiAl, r²SCAN bound the guest too strongly, by 438% of the measured size.", "clean_boundary": {"method": "r²SCAN", "crystal": "CsCl type", "sigma": 3, "disorientation_deg": 60.0, "energy_J_m2": 0.603, "excess_volume_A": 0.17, "work_of_separation_J_m2": 4.16, "roomiest_hole_radius_A": 1.9, "roomiest_hole_radius_in_the_bulk_A": 1.67, "repeat_in_coincidence_cells": 1, "found_by": "A search of 1,282 trials on interatomic potentials, ranked by the learned PET-MAD, varied the grains' slide, the boundary's number of atoms and its repeat, at the crystal's composition. r²SCAN relaxed the lowest candidates, and this is the lowest of those that ended soundly, or the simplest that ties with it."}, "in_the_perfect_crystal": [{"form": "in place of Ir", "r²SCAN": {"site_without_the_guest": {"neighbours": "8 Al at a mean 2.59 Å and 6 Ir at a mean 2.99 Å", "Voronoi_volume_A3": 13.4}, "guest_to_neighbours_A": {"Al": [2.62, 2.62, 2.62, 2.62, 2.62, 2.62, 2.62, 2.62], "Ir": [3.0, 3.0, 3.0, 3.0, 3.0, 3.0]}, "guest_Voronoi_volume_A3": 13.7, "largest_move_of_the_host_A": 0.03, "guest_Bader_charge_e": 0.8, "guest_Hirshfeld_moment_muB": 1.53}, "PBEsol": {"guest_Hirshfeld_moment_muB": 1.29}, "RPBE": {"guest_Hirshfeld_moment_muB": 1.36}}], "at_the_boundary": [{"form": "in place of Ir, 1.4 Å from the plane", "such_places_per_nm2": 9.11, "r²SCAN": {"site_without_the_guest": {"neighbours": "7 Al at a mean 2.59 Å and 6 Ir at a mean 2.95 Å", "Voronoi_volume_A3": 13.9}, "guest_to_neighbours_A": {"Ir": [2.53, 2.95, 2.96, 2.99, 2.99, 3.08], "Al": [2.64, 2.68, 2.68, 2.7, 2.72, 2.72, 2.74]}, "guest_Voronoi_volume_A3": 14.6, "largest_move_of_the_host_A": 0.13, "guest_Bader_charge_e": 1.08, "guest_Hirshfeld_moment_muB": 1.09, "segregation_energy_eV": -0.5}, "PBEsol": {"guest_Hirshfeld_moment_muB": 0.78}, "RPBE": {"guest_Hirshfeld_moment_muB": 0.89}}, {"form": "in place of Ir, on the plane (the roomiest site)", "such_places_per_nm2": 4.56, "r²SCAN": {"site_without_the_guest": {"neighbours": "8 Al at a mean 2.63 Å and 6 Ir at a mean 3.05 Å", "Voronoi_volume_A3": 14.2}, "guest_to_neighbours_A": {"Al": [2.59, 2.68, 2.68, 2.74, 2.74, 2.75, 2.75, 2.75], "Ir": [2.87, 2.87, 2.88, 2.88, 3.18, 3.18]}, "guest_Voronoi_volume_A3": 14.6, "largest_move_of_the_host_A": 0.19, "guest_Bader_charge_e": 1.06, "guest_Hirshfeld_moment_muB": 0.0, "segregation_energy_eV": -0.36}}, {"form": "in place of Ir, 2.5 Å from the plane (the tightest site)", "such_places_per_nm2": 9.11, "r²SCAN": {"site_without_the_guest": {"neighbours": "8 Al at a mean 2.60 Å and 6 Ir at a mean 3.00 Å", "Voronoi_volume_A3": 13.5}, "guest_to_neighbours_A": {"Al": [2.62, 2.63, 2.63, 2.64, 2.65, 2.65, 2.66, 2.67], "Ir": [2.91, 2.92, 3.03, 3.03, 3.04, 3.05]}, "guest_Voronoi_volume_A3": 14.0, "largest_move_of_the_host_A": 0.07, "guest_Bader_charge_e": 0.94, "guest_Hirshfeld_moment_muB": 1.35, "segregation_energy_eV": -0.03}}], "lowest_form": {"segregation_energy_eV": {"r²SCAN": -0.5, "PBEsol": -0.52, "RPBE": -0.5}, "agreement": "The methods agree on the sign. In r²SCAN, PBEsol and RPBE the boundary binds the guest. They span 0.02 eV, or 4% of the largest."}, "cohesion": {"method": "The cell is parted at a cut whose work is within 3% of the least that was found for the clean boundary, by 13 Å of vacuum, with a dipole correction, and relaxed. The change in the work of separation is the guest's energy on the faces less that in its lowest form at the boundary (Rice and Wang's measure), so a positive one strengthens it and a negative one embrittles it. This is ideal brittle parting, with no plasticity, and it matters only as far as the guest gathers there. r²SCAN relaxed 2 of the potential's forms on the faces.", "lab_check": "Too few measurements could be compared to pass or fail our changes to cohesion in conducting compounds. r²SCAN had the right sign for 0 of 2 guests that mechanical tests find to strengthen NiAl's boundaries, or for 2 of 2 with the guest left where the cut finds it. No other compound was checked.", "with_the_guest_in_its_lowest_form_on_or_just_under_either_face": {"form": "1.1 Å beyond the outermost plane of a face that ends in Al and Ir, with one Ir site left empty on the other face", "r²SCAN": {"site_without_the_guest": {"neighbours": "5 Al at a mean 2.51 Å and 3 Ir at a mean 2.92 Å"}, "guest_to_neighbours_A": {"Ir": [2.44, 2.44, 2.48], "Al": [2.77, 3.08, 3.08]}, "largest_move_of_the_host_A": 0.26, "guest_Bader_charge_e": 1.33, "guest_Hirshfeld_moment_muB": 0.0, "change_in_work_function_eV": -0.67, "segregation_energy_eV": -2.13}, "PBEsol": {"guest_Hirshfeld_moment_muB": 0.0}, "RPBE": {"guest_Hirshfeld_moment_muB": 0.0}, "change_in_work_of_separation_eV_per_guest": {"r²SCAN": -1.63, "PBEsol": -1.8, "RPBE": -1.46}, "at_this_coverage": {"r²SCAN": {"J_m2": -0.3, "percent_of_the_clean_work": -7.1}}, "agreement": "The methods agree on the sign. In r²SCAN, PBEsol and RPBE it lowers the work of separation of the boundary. They span 0.34 eV, or 19% of the largest."}, "with_the_guest_left_where_that_cut_finds_it": "the same form"}, "structure": {"about": "The lowest form at the boundary, relaxed in r²SCAN, in Å, from the guest outwards. The boundary is normal to z.", "cell": [[8.467, 5.185, 0.0], [-8.467, 5.185, 0.0], [0.0, 0.0, 24.784]], "atoms": "Ti 0.00 0.00 0.00; Ir 0.00 -0.08 2.53; Al 0.00 2.63 -0.17; Al -2.15 0.88 -1.33; Al 2.15 0.88 -1.33; Al 0.00 -2.70 -0.17; Al 2.23 -0.95 1.24; Al -2.23 -0.95 1.24; Al 0.00 -0.87 -2.60; Ir 2.13 1.67 1.18; Ir -2.14 1.67 1.18; Ir -2.07 -1.71 -1.31; Ir 2.07 -1.71 -1.31; Ir 0.00 1.71 -2.56; Al 0.00 2.52 2.50; Al 0.00 -2.63 2.49; Ir -4.24 -0.02 -0.19; Ir 4.24 -0.02 -0.19; Ir -2.13 3.46 -1.35; Ir 2.13 3.46 -1.35; Ir 2.12 -3.53 1.19; Ir -2.14 -3.53 1.19; Al -2.11 0.86 3.67; Al 2.11 0.86 3.67; Ir 0.00 -3.46 -2.61; Ir -2.12 0.00 -3.80; Ir 2.12 0.00 -3.80; Ir -2.11 -1.74 3.73; Ir 2.11 -1.74 3.73; Al 4.24 2.56 -0.16; Al -4.24 2.56 -0.16; Ir -4.24 -0.01 2.57; Ir 4.24 -0.01 2.57; Al -4.22 -0.88 -2.56; Al 4.22 -0.88 -2.56; Al 0.00 4.31 -2.58; Al 0.00 -0.87 4.95; Al -2.12 -2.58 -3.78; Al 2.12 -2.58 -3.78; Al -2.11 2.60 -3.79; Al 2.11 2.60 -3.79; Al 0.00 0.88 -5.01; Ir 0.00 5.16 -0.20; Ir 0.00 1.73 4.96; Ir -4.24 1.73 -2.60; Ir 4.24 1.73 -2.60; Ir 0.00 -1.73 -5.02; Ir -2.11 3.44 3.71; Ir 2.12 3.44 3.71; Al 4.23 2.56 2.53; Al -4.24 2.56 2.53; Ir 0.00 5.15 2.55; Ir 0.00 -3.46 4.96; Ir 0.00 3.46 -5.02; Al -6.34 -0.93 1.18; Al 6.34 -0.93 1.18; Ir -2.12 0.00 6.17; Ir 2.12 0.00 6.17; Al -6.35 0.87 -1.32; Al 6.35 0.87 -1.32; Al 0.00 4.31 4.93; Al -4.24 -0.87 4.94; Al 4.24 -0.87 4.94; Al 0.00 -4.32 -5.02; Al -4.23 0.87 -5.02; Al 4.23 0.87 -5.02; Al 2.12 -0.86 -6.25; Al -2.12 -0.86 -6.25; Ir -4.24 1.73 4.97; Ir 4.24 1.73 4.97; Ir -4.23 -1.72 -5.02; Ir 4.23 -1.72 -5.02; Ir -2.12 1.74 -6.23; Ir 2.12 1.74 -6.23; Al -2.11 2.60 6.15; Al 2.12 2.60 6.15; Al -2.12 -2.59 6.16; Al 2.12 -2.59 6.16; Ir -6.35 0.00 -3.80; Ir 6.35 0.00 -3.80; Al -6.36 0.86 3.69; Al 6.37 0.86 3.69; Ir -2.12 -3.44 -6.24; Ir 2.12 -3.44 -6.24; Ir 0.00 0.02 -7.43; Al 0.00 0.87 7.38; Ir 0.00 -1.72 7.39; Al 0.00 -2.57 -7.47; Al 0.00 2.61 -7.47; Ir 0.00 3.46 7.39; Al 0.00 -4.32 7.38; Ir 4.23 0.01 -7.43; Ir -4.23 0.01 -7.43; Al -4.23 0.87 7.38; Al 4.24 0.87 7.38; Ir -4.23 -1.72 7.38; Ir 4.24 -1.72 7.38; Ir -6.35 0.00 6.16; Ir 6.35 0.00 6.16; Al -2.12 -0.86 8.61; Al 2.12 -0.86 8.61; Al -6.35 -0.85 -6.25; Al 6.35 -0.85 -6.25; Al 4.23 -2.57 -7.47; Al -4.23 -2.57 -7.47; Al 2.12 0.88 -8.72; Al -2.12 0.88 -8.72; Ir 2.12 1.74 8.60; Ir -2.12 1.74 8.60; Ir 0.00 -5.17 -7.44; Ir -2.12 -1.70 -8.69; Ir 2.12 -1.70 -8.69; Ir -2.12 -3.45 8.60; Ir 2.12 -3.45 8.60; Ir 2.12 3.48 -8.69; Ir -2.12 3.48 -8.69; Ir 0.00 0.01 9.80; Al 0.00 -0.82 -9.88; Ir 0.00 1.76 -9.84; Al 0.00 -2.57 9.83; Al 0.00 2.61 9.83; Ir 0.00 -3.43 -9.84; Ir -4.23 0.01 9.80; Ir 4.23 0.01 9.80; Al -6.35 -0.86 8.61; Al 6.35 -0.86 8.61; Al 4.23 -0.82 -9.88; Al -4.23 -0.82 -9.88; Al 0.00 4.37 -9.88; Al -6.35 0.88 -8.72; Al 6.35 0.88 -8.72; Ir 4.23 1.76 -9.84; Ir -4.23 1.76 -9.84; Al -4.23 -2.58 9.83; Al 4.23 -2.57 9.83; Ir 0.00 -5.17 9.80; Al 2.12 0.88 11.08; Al -2.12 0.88 11.08; Ir -2.12 -1.70 11.05; Ir 2.12 -1.70 11.05; Ir -2.12 0.06 -11.21; Ir 2.12 0.06 -11.21; Al 2.12 -2.53 -11.21; Al -2.12 -2.53 -11.21; Al 2.12 2.65 -11.21; Al -2.12 2.65 -11.21; Ir 2.12 3.48 11.05; Ir -2.12 3.48 11.05; Al 0.00 -0.82 12.24; Ir 0.00 1.76 12.21; Ir 0.00 -3.43 12.21; Al -6.35 0.88 11.08; Al 6.35 0.88 11.08; Ir 6.35 0.06 -11.21; Ir -6.35 0.06 -11.21; Al 4.23 -0.82 12.24; Al -4.23 -0.82 12.24; Al 0.00 4.37 12.24; Ir 4.23 1.76 12.21; Ir -4.23 1.76 12.21"}, "run_times": ["relaxations with the learned potential PET-MAD, which propose the guest's sites, 3 runs (128 to 160 atoms): 42 to 161 s each on 16 vCPUs (AMD EPYC).", "r²SCAN relaxation, 8 runs (128 to 160 atoms): 139 to 1,094 s each on 8 vCPUs (AMD EPYC, Intel Xeon).", "r²SCAN single point, with a search for lower electronic states, in the DFT code (128 atoms): 34 s on one H200.", "r²SCAN single point, with a search for lower electronic states, in the DFT code, 5 runs (128 to 160 atoms): 260 to 1,439 s each on 16 vCPUs (AMD EPYC, Intel Xeon).", "PBEsol stresses of the perfect crystal, for its lattice, in the DFT code (2 atoms): 8 s on 16 vCPUs (AMD EPYC).", "PBEsol single point, with a search for lower electronic states, in the DFT code (128 atoms): 248 s on 16 vCPUs (Intel Xeon).", "PBEsol single point, with a search for lower electronic states, in the DFT code, 3 runs (128 to 160 atoms): 16 to 24 s each on one H200.", "RPBE stresses of the perfect crystal, for its lattice, in the DFT code (2 atoms): 8 s on 16 vCPUs (AMD EPYC).", "RPBE single point, with a search for lower electronic states, in the DFT code (128 atoms): 203 s on 16 vCPUs (Intel Xeon).", "RPBE single point, with a search for lower electronic states, in the DFT code, 3 runs (128 to 160 atoms): 19 to 29 s each on one H200.", "r²SCAN single point, with a search for lower electronic states, in the DFT code, 4 runs (160 atoms): 35 to 75 s each on one H100.", "r²SCAN relaxation, 2 runs (160 atoms): 559 to 1,991 s each on 16 vCPUs (AMD EPYC, Intel Xeon).", "r²SCAN single point, with a search for lower electronic states, in the DFT code (160 atoms): 1,246 s on 32 vCPUs (Intel Xeon).", "PBEsol single point, with a search for lower electronic states, in the DFT code, 2 runs (160 atoms): 19 to 37 s each on one H100.", "RPBE single point, with a search for lower electronic states, in the DFT code, 2 runs (160 atoms): 20 to 48 s each on one H100.", "r²SCAN relaxation (160 atoms): 16 s on one H200.", "r²SCAN relaxation, 3 runs (160 atoms): 16 to 18 s each on one H100."]}